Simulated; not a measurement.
{"formula": "CaP3O9", "space_group": "C222_1", "property": "band gap and magnetic moments under pressure", "method": {"name": "r²SCAN, from cells of slightly less and more volume with the shape and atoms relaxed, at 0 K", "program": "dft", "known_error": "In our tests of r²SCAN on nine mostly stiff crystals without moments, the gap's dE/d ln V was on average 1.0 eV from the measured one and its dE/dP 7 meV per GPa, though a soft crystal's error per GPa can be many times that, and those tests say nothing of a magnet's slopes."}, "notes": ["The remaining notes are on the crystal's structure and ground state.", "By the formula's charges, its anions' p bands have holes, which r²SCAN tends to spread too far. A real crystal would probably trap those, on single anions or between two, and so have a wider gap.", "r²SCAN can choose the wrong magnetic order, or give one to a crystal that really has none."], "caution": "Some of these results are doubtful; see the notes after them.", "values": {"gap_slope_with_pressure_meV_per_GPa": -15.5, "gap_slope_with_log_volume_eV": 0.79, "least_direct_gap_slope_with_log_volume_eV": 0.76, "log_moment_slope_with_log_volume": 0.08, "hydrostatic_bulk_modulus_GPa": 51.0}, "structure": {"cell": {"a": 8.605, "b": 11.116, "c": 7.277}, "sites": [["Ca", "4a", 0.1097, 0, 0], ["P", "4a", 0.7557, 0, 0], ["P", "8c", 0.0089, 0.3319, 0.4539], ["O", "4b", 0, 0.3821, 0.25], ["O", "8c", 0.0069, 0.1998, 0.0354], ["O", "8c", 0.1382, 0.3919, 0.9548], ["O", "8c", 0.1538, 0.3849, 0.5375], ["O", "8c", 0.1544, 0.0215, 0.6712]], "relaxed_in": "r²SCAN", "starting_structure": "a calculated one from the Alexandria database"}, "ground_state": {"method": "r²SCAN", "program": "dft", "energy_above_hull_meV_per_atom": 89, "band_gap_eV": 0.4, "magnetic_order": "ferromagnetic", "kind_of_order_is_decided_in_this_method": false}, "notes_on_the_results": {"notes": ["With 1% less and more volume (steps of 0.01 in ln V), and the shape and atoms relaxed, in the same magnetic order, the pressure changes by +0.53 and −0.49 GPa, which is a bulk modulus of 51.0 GPa. Each 1% of volume changes a by 0.22%, b by 0.34% and c by 0.44%.", "The r²SCAN gap changes by −8 meV when squeezed and by +8 meV when stretched, so dE/d ln V is 0.79 eV and dE/dP is −15.5 meV per GPa.", "The least direct gap changes by −8 meV when squeezed and by +7 meV when stretched, so its dE/d ln V is 0.76 eV and its dE/dP is −14.8 meV per GPa.", "The integral of the spin density's size, which is 0.09 μB per atom, changes by −0.08% when squeezed and by +0.08% when stretched, so d ln m/d ln V is 0.08. The net moment doesn't change.", "A slope of under 1 eV in the volume is within the method's error, so even its sign is unsure.", "The remaining notes are on the crystal's structure and ground state.", "The magnetic order is undecided, since the lowest states are too close to rank with confidence."]}, "run_times": {"this_property": ["r²SCAN relaxation in a fixed cell, 6 runs (26 atoms, 128 k-points, spin-polarised): from 23 s (1 step) to 71 s (7 steps) on 16 vCPUs (AMD EPYC), summing to 4.8 min.", "r²SCAN single point with band energies, 3 runs (26 atoms, 128 k-points, bands at 36 k-points, spin-polarised): 33 to 37 s each on 16 vCPUs (AMD EPYC), summing to 1.7 min.", "Together these used 1.7 vCPU-hours."]}}